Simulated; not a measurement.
{"formula": "InPaSe3", "space_group": "Cmcm", "property": "spin–orbit splittings at the band edges", "method": {"name": "r²SCAN with spin–orbit coupling", "program": "dft", "known_error": "In our tests on 11 semiconductors with no atom heavier than tellurium, r²SCAN's split-off energies were typically 5% under the measured ones (in Carrier and Wei, arXiv:cond-mat/0403409), while its gaps are usually too narrow, and its spin splittings have had only one test against measurement (Sakano et al., arXiv:1205.3005)."}, "notes": ["The bands, and so the gap, were made self-consistent with spin–orbit coupling, with no atom moved.", "The crystal has an inversion, which with time reversal keeps every level twofold, so no band's spins are split.", "Coordinates of k are in the reciprocal axes of the conventional cell.", "The remaining notes are on the crystal's structure and ground state.", "Few compounds of Pa have been made, so a missing competing phase is likelier than usual.", "With spin–orbit coupling a gap in r²SCAN+rVV10 is usually too narrow, so it needn't be nearer the real one than the gap without."], "caution": "The crystal's structure or ground state is in some doubt; see the notes after the results.", "structure": {"cell": {"a": 4.138, "b": 13.549, "c": 10.61}, "sites": [["In", "4c", 0, 0.2766, 0.25], ["Pa", "4a", 0, 0, 0], ["Se", "4c", 0, 0.9386, 0.25], ["Se", "8f", 0, 0.369, 0.5444]], "relaxed_in": "r²SCAN+rVV10", "starting_structure": "a calculated one from the Alexandria database"}, "values": {"r²SCAN_gap_without_the_coupling_eV": 1.0, "r²SCAN_gap_with_the_coupling_eV": 0.77, "valence_top_at": "Γ", "conduction_bottom_at": "zone-boundary point k = (0.5, 0.5, 0)", "valence_spin_splitting_meV": 0, "valence_spin_splitting_coefficient_α_eV_Å": 0, "conduction_spin_splitting_meV": 0, "conduction_spin_splitting_coefficient_α_eV_Å": 0}, "ground_state": {"method": "r²SCAN+rVV10", "program": "dft", "energy_above_hull_meV_per_atom": 96, "magnetic_order": "none"}, "notes_on_the_results": {"notes": ["Without the coupling, neither edge is a threefold level that lies clear of the other bands, so no split-off energy is given.", "The remaining notes are on the crystal's structure and ground state.", "At its size, the gap in r²SCAN+rVV10 is typically 20 to 40% too narrow, by our tests, and can be under half the real one."]}, "run_times": {"this_property": ["r²SCAN single point, 2 runs (10 atoms): 9 s (48 k-points) and 28 s (144 k-points) on 4 vCPUs (Intel Xeon).", "r²SCAN single point with band energies (10 atoms, 96 k-points, bands at 99 k-points): 18 s on 16 vCPUs (Intel Xeon).", "r²SCAN single point with band energies (10 atoms, 96 k-points, bands at 18 k-points): 27 s on 4 vCPUs (Intel Xeon).", "r²SCAN+SOC single point with band energies (10 atoms, 81 k-points, with a search for the band edges over many further k-points): 26 s on 16 vCPUs (Intel Xeon).", "Together these used 16 vCPU-minutes."]}}